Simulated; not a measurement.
{"film": "amorphous In–Ga–Zn oxide (In:Ga:Zn = 1:1:4)", "defect": "one H in an oxygen vacancy", "method": "Plane-wave PAW DFT in VASP 6.6.1, with the potentials In_d, Ga_d_GW, Zn, O and H, at 450 eV, in a periodic amorphous cell of about 72 metal atoms, made self-consistent at the one k-point (¼, ¼, ¼). Each run begins with a rough one in PBEsol, which in a charged cell gives a BRMIX warning, as it starts from neutral atoms. Every run is a single point at a structure that r²SCAN relaxed in our DFT code, in a cell that a learned potential had quenched. A defect's structure is a minimum from a search about one site. It needn't be the lowest there, nor its charge the stable one. The cell has one defect for about 100 O, and a uniform background cancels any charge. Its O are matched to the perfect film's by the least movement, which also names any vacant site, and a distance from the defect is from the nearest of that site and its H. r²SCAN and LAK are meta-GGAs, and HSE06 is a screened hybrid. A hyperfine coupling, as ESR or ENDOR sees it, is between the cell's one unpaired electron and a nucleus, with the atoms at rest, scalar relativity and no spin–orbit coupling. It has an isotropic (Fermi contact) part and a dipolar one, and its principal values include both. The core's polarisation is included for O, and left out for the metals. The nuclear g-factors are 5.586 for ¹H, −0.758 for ¹⁷O, 1.231 for ¹¹⁵In, 1.344 for ⁶⁹Ga and 0.350 for ⁶⁷Zn, from PySCF's table. An atom's spin is that within its own sphere, so the atoms' spins add up to less than one, and H's small sphere holds only about 37% of a neutral H atom's. The spread is the share of the atoms over which the spin lies, by the participation ratio of their spins' sizes. The pattern's standard deviation is that in field of all the ESR lines together, resolved splittings included, from the couplings of all the cell's In, Ga and H, taken as those isotopes, over all directions, at a g of 2 and in a much greater field. It isn't one line's width, and where one nucleus gives most of it, ESR may see separate lines. In, Ga and Zn count as bonded to O within 2.65, 2.35 and 2.5 Å, and to H within 2.45, 2.2 and 2.25, and H to O within 1.3.", "film's_making": "The film is modelled by 6 cubic, periodic and stoichiometric cells of 156 atoms, with no surface and no hydrogen of their own. A learned potential cooled each from a melt, at 10 K/ps from 1,900 to 700 K, at no pressure. 2 more of this film's cells were dropped for beginning to crystallise. r²SCAN relaxed the cells to zero pressure, though a cube keeps a shear stress of about 1 GPa, and aged them: it put a vacancy (neutral, and +2) or a proton at each O, or a hydride beside each metal atom, relaxed, undid that and relaxed again, and kept any form that was over 0.04 eV lower with no O–O or metal–metal bond. A wider search can still find lower ones. A sputtered or ALD film isn't made so, and its structure may differ.", "known_errors": "Such a form is almost never the stable one, and many sites have none. Of about 2,100, 99% lay over the mean of the two neighbouring charges in HSE06, and a neutral H atom by 1.7 to 3.2 eV. In eight small radicals in r²SCAN, each element's largest principal values were on average within 3% of those of PySCF with all electrons. In another, whose spin lies in a p orbital of O, r²SCAN's isotropic part there was 50% too large, and HSE06's 4%. At a Zn with spin in its d shell, the core's term that is left out can exceed the isotropic coupling. In six defects' cells in r²SCAN, four k-points moved the largest isotropic coupling by at most 3%, though in three the gap closed, so a larger cell, which wasn't tried, might not hold the electron so. LAK's and HSE06's values are at r²SCAN's structure, and would differ at their own. No second code has repeated a film.", "lab_check": "Against the largest principal values at ten nuclei, of interstitial Zn in ZnSe, H in CaF₂, muonium in MgO and the radicals ZnH, GaO and InO, HSE06's median miss was 5%, with eight within 30%, which passes our bars of 15% and three quarters. r²SCAN's was 5%, and LAK's 6%. But the only Ga and In among them, in GaO and InO, were 46 and 68% too small in HSE06, 30 and 44% in r²SCAN, and 10 and 12% in LAK. We found no measured coupling of a vacancy, or in a film.", "series": "Hyperfine couplings: single H atoms in oxygen vacancies in amorphous In–Ga–Zn oxide (In:Ga:Zn = 1:1:4)", "cell": {"name": "cell 4, site 130", "atoms_with_no_defect": "In12 Ga12 Zn48 O84", "side_Å": 12.52, "film's_density_g/cm³": 5.7}, "charge": "0", "hydrogen_is": "H on metal", "metals_about_the_vacant_site_in_the_perfect_film": "InZn2", "atoms_within_4_Å_of_the_defect_or_described_below,_by_their_numbers_in_this_cell,_xyz_in_Å": "the vacant site: -0.16 0.29 0.13; H 155: 0.00 0.00 0.00; Zn 42: 0.53 1.58 -0.48; In 2: -0.19 -1.27 1.46; In 10: -2.42 0.91 0.98; O 107: 1.34 2.02 1.19; Ga 23: -0.61 -1.93 -1.79; O 126: -0.27 -2.74 -0.13; O 116: 2.09 -1.31 1.45; O 134: -0.81 2.31 -1.84; O 120: -2.26 -1.14 1.58; O 84: 0.46 -0.82 -2.79; Zn 53: 1.89 0.58 2.31; O 85: -2.36 -1.28 -1.58; O 145: 0.25 -0.03 3.24; O 127: 2.07 1.76 -1.79; Zn 37: 2.26 -0.05 -2.64; Zn 29: 3.59 -1.10 0.22; Ga 13: -1.97 3.53 -1.08; Zn 70: -3.58 -1.57 -0.03; Zn 44: -3.14 -2.57 2.56; Zn 36: -5.53 3.78 -0.41; O 86: -3.29 1.85 2.62; O 121: -3.63 2.90 -0.37", "about_this_form": ["This form is a separate and much higher structure, and not the next lower charge's form with one electron fewer."], "electrons": "one more than O²⁻, OH⁻, H⁻ and H₂ need", "spin's_spread": {"r²SCAN": 0.027, "LAK": 0.026, "HSE06": 0.023}, "atom_with_the_most_spin_in_its_sphere": {"r²SCAN": "In 10", "LAK": "In 10", "HSE06": "In 10"}, "nuclei,_which_are_any_H_and_the_atoms_with_the_most_spin_or_contact_density": [{"nucleus": "¹H of atom 155", "neighbours_(and_how_many_O_each_metal_has)": "Zn at 1.73 Å (3 O), In at 1.94 Å (5 O); nearest O at 2.70 and 2.75 Å", "spin_in_s,_p_and_d": {"r²SCAN": "0.029 0.001 0.000", "LAK": "0.028 0.000 0.000", "HSE06": "0.027 0.001 0.000"}, "isotropic_coupling_MHz": {"r²SCAN": 116, "LAK": 112, "HSE06": 104}, "principal_values_MHz": {"r²SCAN": [112, 114, 121], "LAK": [109, 111, 118], "HSE06": [101, 102, 110]}}, {"nucleus": "¹¹⁵In of atom 10", "from_the_defect_Å": 2.48, "in_the_perfect_film": "O at 2.11, 2.12, 2.14, 2.18, 2.21 and 2.27 Å; nearest metal Zn at 2.89 Å", "moved_from_there_Å": 2.66, "spin_in_s,_p_and_d": {"r²SCAN": "0.219 0.109 -0.008", "LAK": "0.230 0.114 -0.013", "HSE06": "0.253 0.106 -0.003"}, "isotropic_coupling_MHz": {"r²SCAN": 7119, "LAK": 7602, "HSE06": 7294}, "principal_values_MHz": {"r²SCAN": [7016, 7019, 7322], "LAK": [7489, 7493, 7824], "HSE06": [7185, 7190, 7505]}}, {"nucleus": "¹⁷O of atom 86", "neighbours_(and_how_many_O_each_metal_has)": "Zn at 1.98 Å (5 O), Zn at 2.02 Å (4 O), Zn at 2.06 Å (4 O), In at 2.08 Å (3 O)", "from_the_defect_Å": 4.28, "in_the_perfect_film": "Zn at 1.89 Å (4 O), Zn at 2.00 Å (4 O), In at 2.11 Å (6 O), Zn at 2.48 Å (5 O)", "moved_from_there_Å": 1.44, "spin_in_s,_p_and_d": {"r²SCAN": "0.005 0.065 0.000", "LAK": "0.005 0.067 0.000", "HSE06": "0.006 0.065 0.000"}, "isotropic_coupling_MHz": {"r²SCAN": -43.4, "LAK": -43.9, "HSE06": -46.6}, "principal_values_MHz": {"r²SCAN": [-30.3, -30.7, -69.2], "LAK": [-31.5, -31.6, -68.5], "HSE06": [-33.0, -33.5, -73.3]}}, {"nucleus": "¹⁷O of atom 121", "neighbours_(and_how_many_O_each_metal_has)": "Ga at 1.91 Å (4 O), Zn at 2.03 Å (4 O), Zn at 2.10 Å (4 O), Zn at 2.11 Å (4 O)", "from_the_defect_Å": 4.36, "moved_from_there_Å": 0.14, "spin_in_s,_p_and_d": {"r²SCAN": "0.005 0.038 0.000", "LAK": "0.005 0.040 0.000", "HSE06": "0.005 0.036 0.000"}, "isotropic_coupling_MHz": {"r²SCAN": -45.8, "LAK": -45.5, "HSE06": -47.5}, "principal_values_MHz": {"r²SCAN": [-38.1, -38.2, -61.2], "LAK": [-37.8, -38.2, -60.5], "HSE06": [-39.8, -39.9, -62.7]}}, {"nucleus": "⁶⁷Zn of atom 42", "neighbours": "O at 1.91, 2.03 and 2.04 Å; H at 1.73 Å; nearest metal In at 3.13 Å", "from_the_defect_Å": 1.58, "in_the_perfect_film": "O at 1.90, 1.94, 2.00 and 2.05 Å; nearest metal Zn at 2.82 Å", "moved_from_there_Å": 1.76, "spin_in_s,_p_and_d": {"r²SCAN": "-0.002 0.003 0.008", "LAK": "-0.003 0.002 0.008", "HSE06": "-0.002 0.003 0.006"}, "isotropic_coupling_MHz": {"r²SCAN": -9.5, "LAK": -10.6, "HSE06": -7.6}, "principal_values_MHz": {"r²SCAN": [-7.3, -9.3, -11.9], "LAK": [-8.3, -10.5, -12.9], "HSE06": [-5.5, -7.6, -9.9]}}, {"nucleus": "⁶⁷Zn of atom 44", "neighbours": "O at 1.90, 1.95, 2.01 and 2.06 Å; nearest metal Zn at 2.81 Å", "from_the_defect_Å": 4.79, "in_the_perfect_film": "O at 1.92, 1.94, 1.99 and 2.03 Å; nearest metal Zn at 2.91 Å", "moved_from_there_Å": 0.47, "spin_in_s,_p_and_d": {"r²SCAN": "0.003 0.003 0.001", "LAK": "0.003 0.003 0.001", "HSE06": "0.003 0.003 0.001"}, "isotropic_coupling_MHz": {"r²SCAN": 13.4, "LAK": 12.4, "HSE06": 12.3}, "principal_values_MHz": {"r²SCAN": [12.6, 12.9, 14.6], "LAK": [11.7, 11.9, 13.7], "HSE06": [11.7, 11.8, 13.5]}}, {"nucleus": "⁶⁷Zn of atom 36", "neighbours": "O at 1.88, 1.92, 1.97 and 2.10 Å; nearest metal Zn at 2.70 Å", "from_the_defect_Å": 6.42, "moved_from_there_Å": 0.21, "spin_in_s,_p_and_d": {"r²SCAN": "0.002 0.002 0.002", "LAK": "0.001 0.002 0.002", "HSE06": "0.001 0.002 0.001"}, "isotropic_coupling_MHz": {"r²SCAN": 6.7, "LAK": 5.6, "HSE06": 6.2}, "principal_values_MHz": {"r²SCAN": [5.9, 6.3, 8.0], "LAK": [4.8, 5.1, 6.9], "HSE06": [5.5, 5.7, 7.2]}}], "ESR_pattern's_standard_deviation_mT": {"whole": {"r²SCAN": 730.6, "LAK": 780.2, "HSE06": 748.6}, "without_the_nucleus_that_adds_most": {"r²SCAN": 3.1, "LAK": 3.1, "HSE06": 2.8}}, "run_times": ["r²SCAN single point with spin, and hyperfine couplings, in VASP (156 atoms): 1,530 s on 16 vCPUs (AMD EPYC).", "LAK single point with spin, and hyperfine couplings, in VASP (156 atoms): 1,460 s on 16 vCPUs (AMD EPYC).", "HSE06 single point with spin, and hyperfine couplings, in VASP (156 atoms): 3,045 s on 32 vCPUs (Intel Xeon)."]}